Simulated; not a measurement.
{"formula": "Tl3UPu2Te6", "space_group": "C2/m", "property": "orbital make-up of the electronic states", "method": {"name": "r²SCAN+rVV10, with Löwdin's projections of the states", "program": "our DFT code", "known_error": "In our tests on 61 crystals, our DFT code and VASP agreed within 0.05 eV on a centre and 1 point on a share nine times in ten, but another choice of orbitals often changes a share by 10 to 60% of itself, and typically moves a centre by 0.1 eV, or by 0.3 for an early metal's d and 0.7 for a metal's p."}, "notes": ["Our DFT code projects the states on free atoms' orbitals, made orthogonal by Löwdin's method, and our own script averages over energy, so counts and shares are approximate.", "A shell's centre is the mean energy of the middle 80% of its filled states, over all its element's atoms, and its marks are the means around their 10% and 90% points. Its count includes its share of the bonds, so a formally empty shell has one too.", "Energies are from the valence-band top, and states are counted down to −12 eV, or −17 for Tl 6s, Tl 6p, U 6d, Pu 6d, Te 5s and Te 5p. A shell may have gaps between its marks, so its centre is a mean and needn't be a level. Weight in a distant band can pull a mark far out, and the centre too.", "In reality the 5f states of U and Pu are much changed by spin–orbit coupling and by correlation, which are left out, so their figures are only a rough guide.", "The shares of the highest filled and the lowest empty state are means over any states that are degenerate with them. Those within 0.3 eV can differ, since a flatter band nearby can outweigh that state.", "The rest of the states lies in shells that aren't named, such as most elements' outer s, or in no orbital, as between the atoms. Most metals' empty p shells aren't projected on, so their neighbours' counts and shares take in part of that weight.", "The d shells of U and Pu are wide enough to take in part of the neighbours' states, so their weight in the filled states can be too high.", "These states are calculated without spin–orbit coupling, which would split Te 5p and Tl 6p, and could mix or swap the make-up of the band edges.", "The remaining notes are on the crystal's structure and ground state.", "A partly filled 5f shell has several states in r²SCAN, and a calculation can end in one that is up to 0.1 eV per atom above the lowest, with another gap and another ranking of the magnetic orders. In our tests, r²SCAN's volumes for metals with moments on uranium, plutonium or americium ran from 6% too small to 15% too large.", "The ground state's moments on uranium and plutonium are the spins alone, without the orbital moments that spin–orbit coupling brings. The real moments on uranium and plutonium, and their order, may be quite different, and in many such metals they vanish.", "r²SCAN+rVV10 can choose the wrong magnetic order, or give one to a crystal that really has none."], "caution": "The crystal's structure or ground state is in some doubt; see the notes after the results.", "structure": {"cell": {"a": 7.784, "b": 13.642, "c": 8.47, "beta": 108.14}, "sites": [["Tl", "2a", 0, 0, 0], ["Tl", "4g", 0, 0.3328, 0], ["U", "2d", 0, 0.5, 0.5], ["Pu", "4h", 0, 0.167, 0.5], ["Te", "4i", 0.2405, 0, 0.7191], ["Te", "8j", 0.24, 0.334, 0.7198]], "relaxed_in": "r²SCAN+rVV10", "starting_structure": "a calculated one from the Alexandria database"}, "values": {"filled_shells": {"Tl 6s": {"electrons_per_atom": 1.9, "centre_eV": -5.21, "lower_mark_eV": -6.2, "upper_mark_eV": -1.6}, "Tl 6p": {"electrons_per_atom": 1.0, "centre_eV": null, "lower_mark_eV": null, "upper_mark_eV": -1.9}, "U 6d": {"electrons_per_atom": 2.1, "centre_eV": null, "lower_mark_eV": null, "upper_mark_eV": -1.6}, "U 5f": {"electrons_per_atom": 3.1, "centre_eV": -0.3, "lower_mark_eV": -1.8, "upper_mark_eV": 0.0}, "Pu 6d": {"electrons_per_atom": 2.1, "centre_eV": null, "lower_mark_eV": null, "upper_mark_eV": -1.6}, "Pu 5f": {"electrons_per_atom": 5.4, "centre_eV": -1.13, "lower_mark_eV": -2.1, "upper_mark_eV": -0.6}, "Te 5s": {"electrons_per_atom": 1.6, "centre_eV": -11.01, "lower_mark_eV": -11.7, "upper_mark_eV": -9.6}, "Te 5p": {"electrons_per_atom": 4.3, "centre_eV": -2.53, "lower_mark_eV": -4.2, "upper_mark_eV": -1.5}}, "shares_within_0.3_eV_of_the_valence_band_top_percent": {"U 5f": 81, "Pu 5f": 9, "Te 5p": 5, "Pu 6d": 3, "Tl 6p": 1, "the rest": 1}, "shares_within_0.3_eV_of_the_conduction_band_bottom_percent": {"Pu 5f": 86, "Te 5p": 5, "U 5f": 2, "Pu 6d": 2, "U 6d": 2, "Tl 6p": 2, "the rest": 1}, "shares_of_the_highest_filled_state_percent": {"U 5f": 68, "Te 5p": 21, "Pu 5f": 8, "Tl 6p": 1, "Pu 6d": 1, "the rest": 1}, "shares_of_the_lowest_empty_state_percent": {"Pu 5f": 96, "U 6d": 2, "Tl 6p": 1, "Pu 6d": 1, "Te 5p": 1}}, "ground_state": {"method": "r²SCAN+rVV10", "program": "our DFT code", "energy_above_hull_meV_per_atom": 0, "magnetic_order": "antiferromagnetic", "kind_of_order_is_decided_in_this_method": false}, "notes_on_the_results": {"notes": ["Part of Tl 6p lies far down, among the s bands, which pull its lower mark down to −11.0 eV, and can pull its centre too, which comes out at −4.15 eV, so neither is given as a value.", "Part of U 6d lies far down, among the s bands, which pull its lower mark down to −10.5 eV, and can pull its centre too, which comes out at −3.49 eV, so neither is given as a value.", "Part of Pu 6d lies far down, among the s bands, which pull its lower mark down to −11.0 eV, and can pull its centre too, which comes out at −3.89 eV, so neither is given as a value.", "The remaining notes are on the crystal's structure and ground state.", "The magnetic order is undecided, since the lowest states are too close to rank with confidence.", "In r²SCAN+rVV10, a gap as narrow as this crystal's is often half the real one, or less."]}, "run_times": {"this_property": ["Our DFT code, r²SCAN+rVV10 single point with density of states, with its SCF unconverged, 2 runs (24 atoms, 324-point k-mesh for the density of states, spin-polarised): 30 min (108 k-points) and 80 min (256 k-points) on 16 vCPUs (Intel Xeon).", "Our DFT code, r²SCAN+rVV10 single point with density of states, 2 runs (24 atoms, 324-point k-mesh for the density of states, spin-polarised): 70 min (108 k-points) and 2.8 h (256 k-points) on 32 vCPUs (Intel Xeon).", "Together these used 155 vCPU-hours."]}}